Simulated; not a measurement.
{"formula": "Cd2Re2O7", "space_group": "I-4m2", "property": "relaxed structure and ground state", "method": {"name": "vdW-DF2", "program": "VASP 6.6.1", "in_general": "The crystal is relaxed with density functional theory in VASP, a plane-wave PAW code, using vdW-DF2, a nonlocal van der Waals functional, with spin. DFT starts from a learned potential's guess (PET-MAD or PET-OMat) where that lies near the starting structure, and from the starting structure too where the guess goes far. A few collinear magnetic orders are tried wherever a moment survives, and the relaxation keeps the starting symmetry unless such an order lowers it. All this is at 0 K, for perfectly ordered crystals, without zero-point energy, spin–orbit coupling or a Hubbard U. VASP gives the energies, forces and stresses, and our own optimiser moves the atoms and the cell, with the stress corrected for the finite cutoff.", "caveats": ["The ground state's runs didn't search the filling of the open d or f shell, so a state of lower energy, perhaps with a gap, may have been missed."]}, "structure": {"cell": {"a": 7.446, "c": 10.547}, "sites": [["Cd", "8i", 0.2381, 0, 0.8624], ["Re", "8i", 0.2517, 0, 0.3766], ["O", "2a", 0, 0, 0], ["O", "2c", 0, 0.5, 0.25], ["O", "4e", 0, 0, 0.2972], ["O", "4f", 0, 0.5, 0.5783], ["O", "8g", 0.3189, 0.3189, 0], ["O", "8h", 0.3018, 0.8018, 0.25]], "relaxed_in": "vdW-DF2", "starting_structure": "a measured one from the Crystallography Open Database", "before_relaxation": {"space_group": "Fd-3m", "origin_choice": 2, "cell": {"a": 10.219}, "sites": [["Cd", "16c", 0, 0, 0], ["Re", "16d", 0.5, 0.5, 0.5], ["O", "8a", 0.125, 0.125, 0.125], ["O", "48f", 0.4411, 0.125, 0.125]]}}, "values": {"volume_Å3_per_atom": 13.29, "density_g_per_cm3": 8.06, "formation_energy_eV_per_atom": -1.657, "band_gap_eV": 0.0, "magnetic_order": "antiferromagnetic", "net_spin_moment_μB_per_formula_unit": 0.0, "largest_atomic_spin_moment_μB": 0.24}, "measured": ["Measured at an unlisted temperature, in space group Fd-3m: a = 10.219 Å (Donohue et al., Inorganic Chemistry 4, 1152, 1965; COD 4344503). The relaxed volume is 9.6% larger. The relaxed crystal is less symmetric than the measured one: its cell's shape differs by strains of up to 0.1%, and its atoms are displaced by up to 0.19 Å."], "notes_on_the_results": {"notes": ["Relaxed Cd₂Re₂O₇: space group I-4m2, 22 atoms in the primitive cell, 13.29 Å³ per atom, 8.06 g/cm³", "The crystal began in space group Fd-3m with 22 atoms in the primitive cell, and lost some of that symmetry.", "Neighbours: Cd has 8 O at 2.28 to 3.00 Å. Re has 6 O at 1.91 to 2.05 Å [ReO₆ octahedron, angles 84 to 95°]. O1 and O2 have 4 Cd at 2.28 to 2.29 Å. O3 and O6 have 2 Re at 2.02 to 2.05 Å (132 to 135° apart) and 2 Cd at 2.45 to 2.56 Å. O4 and O5 have 2 Re at 1.91 to 1.95 Å (145 to 151° apart) and 2 Cd at 2.85 to 3.00 Å. The shortest Cd–Cd distance is 3.55 Å, Cd–Re 3.61 Å and Re–Re 3.70 Å.", "Formation energy: −1.657 eV per atom, from hcp Cd (space group P6_3/mmc), hcp Re (space group P6_3/mmc) and O₂ molecules.", "Magnetism: antiferromagnetic, with no net moment. Spins are parallel out to 3.70 Å, and opposed in all of the Re–Re pairs at 3.72 Å and in none at 3.74 Å. The spins form (001) layers 2.7 Å apart, two up and two down. In the usual cubic axes of the undistorted crystal, they are (100) layers. The pairs that O bridges at over 140° are Re–O–Re at 3.70 Å (151°), all parallel; and Re–O–Re at 3.72 Å (145°), all opposed. The moments within atomic spheres, whose radii are about 0.4 of each atom's shortest bond and so grow with it, are Re ±0.24 μB.", "This is the lowest state found from 14 collinear starts. On the structure relaxed from parallel spins, rougher runs with fewer k-points give the states these energies in meV per Re, by the share of Re–Re pairs that are opposed: this order (1/3 at 3.72 Å and 2/3 at 6.44 Å), −28; 2/3 at 3.72 Å and 2/3 at 6.44 Å (0.5 μB on Re), −10.5; half at 3.72 Å and half at 6.44 Å (0.6 μB on Re), −8.3; parallel (0.4 μB on Re), 0. With each relaxed and with the full k-points, this state lies 77 meV per Re below parallel spins. The list leaves out further states, from +6.9 up.", "This order ends lower than in the list, after a relaxation that shifts atoms by up to 0.19 Å.", "Band gap (vdW-DF2): none, so it is a metal. The density of states at the Fermi level, averaged over about 0.1 eV, is 0.27 per eV per atom."]}, "run_times": {"this_calculation": ["VASP, vdW-DF2 single point, 21 runs: from 45 s (22 atoms, 4×4×4 k-mesh, light settings) to 44 min (22 atoms, 196 k-points, spin-polarised) on 32 vCPUs, summing to 2.5 h.", "The learned potential PET-OMat, finite-difference Hessian to precondition DFT's relaxation, 6 runs: from 10 s (22 atoms) to 13 s (44 atoms) on 4 vCPUs (AMD EPYC), summing to 71 s.", "VASP, vdW-DF2 relaxation, 6 runs (spin-polarised): from 3.7 min (22 atoms, 4×4×4 k-mesh, 3 steps) to 2.4 h (44 atoms, 36 k-points, 11 steps) on 32 vCPUs (AMD EPYC), summing to 5.6 h.", "VASP, vdW-DF2 single point with band energies (44 atoms, 96 k-points, bands at 64 k-points, spin-polarised): 50 min on 32 vCPUs (AMD EPYC).", "Together these used 285 vCPU-hours."]}}